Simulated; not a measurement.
{"material": "β-Al₁.₅Ga₀.₅O₃/β-AlIn₀.₂₅Ga₀.₇₅O₃ on β-AlGaO₃(−201)", "family": "junctions of β-Ga₂O₃'s alloys", "design": {"substrate": "beta-AlGaO3", "face": "-201", "first": "beta-Al1.5Ga0.5O3", "second": "beta-AlIn0.25Ga0.75O3"}, "junction": "β-Al₁.₅Ga₀.₅O₃/β-AlIn₀.₂₅Ga₀.₇₅O₃ on β-AlGaO₃(−201)", "structure": "β-gallia", "substrate": "β-AlGaO₃", "face": "(−201)", "method": {"program": "dft", "version": "0.2.0 for most permittivities and relaxations of superlattices", "settings": "PAW at 520 eV. Each layer is relaxed in r²SCAN as a strained bulk crystal. Its band edges are those of a dielectric-dependent hybrid, which is PBE0 with its share of exact exchange set once to the inverse of the layer's electronic permittivity in r²SCAN. r²SCAN adds the shifts from a finer k-mesh and from spin–orbit coupling. The potentials at the atoms of an r²SCAN superlattice line up the two layers, whose middles are held while the interfaces relax, and the barriers are the mean of its two interfaces'."}, "check_against_measurements": {"summary": "The barrier for electrons was compared with 10 measured junctions of β-(Al,Ga)₂O₃ on β-Ga₂O₃ (Bhuiyan et al., 2020, 2021 and 2023; Wakabayashi et al., 2018), each a valence offset from photoemission plus measured gaps, with up to 52% Al, which was rounded to eighths. Its mean error was 0.07 eV in a value and 0.12 eV in a change between two junctions, but nine of the ten come from one laboratory and are uncertain by 0.15 to 0.2 eV, and four are on (100), which isn't offered here since its calculated value depends by up to 0.2 eV on where the alloy's cell is cut. The barrier for holes, on which the type of alignment rests, failed its check, and the face's effect, alloys with In or more Al, other substrates and the gaps are unchecked.", "properties": {"barrier for electrons": {"bar": "met", "least_change_taken_as_resolved": "0.2 eV"}}, "failed": {"barrier for holes": "an error in a change of 0.133 eV, against a bar of 0.06 and 0.125 for predicting no change"}}, "warnings": "An alloy is one small ordered cell, the interfaces are undoped, and the atoms don't vibrate. Whether a layer could be grown, or would relax its strain, separate or take another structure, is untested.", "definitions": "The barrier for electrons is the second layer's conduction edge less the first's, and that for holes is the first's valence edge less the second's. Of the four methods, the last is the result, and the only one that the check against measurements speaks of. The substrate only sets the lattice in the plane. Strain is positive under tension, against a lattice that in an alloy is interpolated linearly between calculated ones.", "barriers_from_the_first_layer_into_the_second_eV": {"r²SCAN": {"electrons": -0.584, "holes": -0.244}, "HSE06": {"electrons": -0.574, "holes": -0.268}, "dielectric-dependent hybrid": {"electrons": -0.663, "holes": -0.421}, "that hybrid with spin–orbit coupling": {"electrons": -0.663, "holes": -0.421}}, "calculated_alignment": "straddling (type I)", "layers": [{"material": "β-Al₁.₅Ga₀.₅O₃", "is_an_ordered_model_of_an_alloy": true, "strains_along_the_cell_vectors_in_the_plane_percent": [0.96, 1.09], "principal_strains_in_the_plane_percent": [0.96, 1.09], "strain_along_the_growth_percent": -0.7, "mean_bonds_A": {"Al–O": 1.94, "Al–O in tetrahedra": 1.777, "Ga–O in tetrahedra": 1.843}, "electronic_permittivity_r2scan": 3.17, "share_of_exact_exchange": 0.316, "orbitals_of_the_edges_r2scan": {"valence": {"O 2p": 0.978, "Al 3p": 0.011}, "conduction": {"O 2s": 0.301, "O 2p": 0.082, "Al 3s": 0.267, "Al 3p": 0.015, "Ga 4s": 0.334}}, "gap_eV": {"r²SCAN": 4.362, "HSE06": 5.488, "dielectric-dependent hybrid": 6.933, "that hybrid with spin–orbit coupling": 6.933}, "structure_before_relaxing_A": {"symbols": ["O", "O", "O", "O", "O", "O", "O", "O", "O", "O", "O", "O", "Al", "Al", "Al", "Al", "Al", "Ga", "Al", "Ga"], "cell": [[14.462054, 0.0, 0.0], [0.0, 2.974, 0.0], [3.323559, 0.0, 4.547471]], "positions": [[3.223148, 0.0, 0.986801], [10.454175, 1.487, 0.986801], [12.806998, 0.0, 1.000444], [5.575971, 1.487, 1.000444], [8.053922, 0.0, 1.20508], [15.284949, 1.487, 1.20508], [9.731691, 0.0, 3.342391], [2.500664, 1.487, 3.342391], [4.978615, 0.0, 3.547027], [12.209642, 1.487, 3.547027], [14.562466, 0.0, 3.56067], [7.331439, 1.487, 3.56067], [4.93704, 0.0, 0.027285], [12.168067, 1.487, 0.027285], [12.848574, 0.0, 4.520186], [5.617547, 1.487, 4.520186], [14.44004, 0.0, 1.750776], [7.209013, 1.487, 1.750776], [3.345574, 0.0, 2.796695], [10.576601, 1.487, 2.796695]]}, "structure_after_relaxing_A": {"symbols": ["O", "O", "O", "O", "O", "O", "O", "O", "O", "O", "O", "O", "Al", "Al", "Al", "Al", "Al", "Ga", "Al", "Ga"], "cell": [[14.462054, 0.0, 0.0], [0.0, 2.974, 0.0], [3.376314, 0.0, 4.543312]], "positions": [[3.223745, -0.0, 1.021505], [10.521004, 1.487, 0.945272], [12.887412, 0.0, 0.930351], [5.553717, 1.487, 0.982114], [8.133457, 0.0, 1.15458], [15.278502, 1.487, 1.217307], [9.704912, -0.0, 3.388732], [2.559867, 1.487, 3.326004], [4.950956, -0.0, 3.612961], [12.284652, 1.487, 3.561198], [14.614623, 0.0, 3.521807], [7.317365, 1.487, 3.59804], [4.88246, -0.0, 0.032642], [12.204514, 1.487, -0.01838], [12.955909, 0.0, 4.51067], [5.633855, 1.487, 4.561692], [14.465487, 0.0, 1.725379], [7.223727, 1.487, 1.731551], [3.372882, -0.0, 2.817933], [10.614642, 1.487, 2.81176]]}}, {"material": "β-AlIn₀.₂₅Ga₀.₇₅O₃", "is_an_ordered_model_of_an_alloy": true, "strains_along_the_cell_vectors_in_the_plane_percent": [-1.76, -1.56], "principal_strains_in_the_plane_percent": [-1.76, -1.56], "strain_along_the_growth_percent": 1.41, "mean_bonds_A": {"In–O": 2.119, "Al–O": 1.936, "Al–O in tetrahedra": 1.788, "Ga–O in tetrahedra": 1.833}, "electronic_permittivity_r2scan": 3.39, "share_of_exact_exchange": 0.295, "orbitals_of_the_edges_r2scan": {"valence": {"O 2p": 0.98, "Al 3p": 0.006}, "conduction": {"O 2s": 0.286, "O 2p": 0.097, "In 5s": 0.165, "In 5p": 0.005, "Al 3s": 0.128, "Al 3p": 0.008, "Ga 4s": 0.294, "Ga 4p": 0.015}}, "gap_eV": {"r²SCAN": 3.534, "HSE06": 4.646, "dielectric-dependent hybrid": 5.849, "that hybrid with spin–orbit coupling": 5.849}, "structure_before_relaxing_A": {"symbols": ["O", "O", "O", "O", "O", "O", "O", "O", "O", "O", "O", "O", "In", "Al", "Al", "Al", "Al", "Ga", "Ga", "Ga"], "cell": [[14.462054, 0.0, 0.0], [0.0, 2.974, 0.0], [3.440598, 0.0, 4.700395]], "positions": [[3.248545, 0.0, 1.019986], [10.479572, 1.487, 1.019986], [12.832747, 0.0, 1.034087], [5.60172, 1.487, 1.034087], [8.084937, 0.0, 1.245605], [15.315965, 1.487, 1.245605], [9.817715, 0.0, 3.454791], [2.586688, 1.487, 3.454791], [5.069906, 0.0, 3.666308], [12.300933, 1.487, 3.666308], [14.654107, 0.0, 3.68041], [7.42308, 1.487, 3.68041], [4.937742, 0.0, 0.028202], [12.168769, 1.487, 0.028202], [12.964911, 0.0, 4.672193], [5.733884, 1.487, 4.672193], [14.4851, 0.0, 1.809652], [7.254073, 1.487, 1.809652], [3.417553, 0.0, 2.890743], [10.64858, 1.487, 2.890743]]}, "structure_after_relaxing_A": {"symbols": ["O", "O", "O", "O", "O", "O", "O", "O", "O", "O", "O", "O", "In", "Al", "Al", "Al", "Al", "Ga", "Ga", "Ga"], "cell": [[14.462054, 0.0, 0.0], [0.0, 2.974, 0.0], [3.403988, 0.0, 4.719101]], "positions": [[3.044138, -0.0, 1.064624], [10.535357, 1.487, 0.916067], [12.818987, -0.0, 1.006122], [5.629117, 1.487, 1.27333], [8.202015, -0.0, 1.177316], [15.181158, 1.487, 1.297763], [9.950667, -0.0, 3.344239], [2.484746, 1.487, 3.506301], [4.918162, -0.0, 3.83388], [12.393086, 1.487, 3.691122], [14.640822, -0.0, 3.656959], [7.232248, 1.487, 3.672644], [4.961121, 0.0, 0.003132], [12.178773, 1.487, -0.027618], [13.020982, -0.0, 4.664083], [5.536468, 1.487, 4.779319], [14.401958, -0.0, 1.844751], [7.346728, 1.487, 1.828373], [3.348837, -0.0, 2.905273], [10.83505, 1.487, 2.753332]]}}], "superlattice": {"thicknesses_A": {"β-Al₁.₅Ga₀.₅O₃": 13.6, "β-AlIn₀.₂₅Ga₀.₇₅O₃": 14.2}, "atoms_held": [1, 4, 7, 10, 13, 16, 19, 22, 25, 28, 31, 34, 37, 40, 43, 46, 49, 52, 55, 58, 61, 64, 67, 70, 73, 76, 79, 82, 85, 88, 91, 94, 97, 100, 103, 106, 109, 112, 115, 118], "structure_before_relaxing_A": {"symbols": ["O", "O", "O", "O", "O", "O", "O", "O", "O", "O", "O", "O", "O", "O", "O", "O", "O", "O", "O", "O", "O", "O", "O", "O", "O", "O", "O", "O", "O", "O", "O", "O", "O", "O", "O", "O", "Al", "Al", "Al", "Al", "Al", "Al", "Al", "Al", "Al", "Al", "Al", "Al", "Al", "Al", "Al", "Ga", "Ga", "Ga", "Al", "Al", "Al", "Ga", "Ga", "Ga", "O", "O", "O", "O", "O", "O", "O", "O", "O", "O", "O", "O", "O", "O", "O", "O", "O", "O", "O", "O", "O", "O", "O", "O", "O", "O", "O", "O", "O", "O", "O", "O", "O", "O", "O", "O", "In", "In", "In", "Al", "Al", "Al", "Al", "Al", "Al", "Al", "Al", "Al", "Al", "Al", "Al", "Ga", "Ga", "Ga", "Ga", "Ga", "Ga", "Ga", "Ga", "Ga"], "cell": [[14.462054, 0.0, 0.0], [0.0, 2.974, 0.0], [5.878852, 0.0, 27.787239]], "positions": [[3.223745, 0.0, 1.021505], [6.600059, 0.0, 5.564817], [9.976373, 0.0, 10.108129], [10.521004, 1.487, 0.945272], [13.897318, 1.487, 5.488584], [2.811578, 1.487, 10.031896], [12.887412, 0.0, 0.930351], [1.801672, 0.0, 5.473663], [5.177986, 0.0, 10.016975], [5.553717, 1.487, 0.982114], [8.930031, 1.487, 5.525426], [12.306345, 1.487, 10.068738], [8.133457, 0.0, 1.15458], [11.509771, 0.0, 5.697892], [14.886085, 0.0, 10.241204], [0.816448, 1.487, 1.217307], [4.192762, 1.487, 5.760619], [7.569076, 1.487, 10.303931], [9.704912, 0.0, 3.388732], [13.081226, 0.0, 7.932044], [16.45754, 0.0, 12.475356], [2.559867, 1.487, 3.326004], [5.936181, 1.487, 7.869316], [9.312495, 1.487, 12.412628], [4.950956, 0.0, 3.612961], [8.32727, 0.0, 8.156273], [11.703584, 0.0, 12.699585], [12.284652, 1.487, 3.561198], [15.660966, 1.487, 8.10451], [4.575226, 1.487, 12.647822], [14.614623, 0.0, 3.521807], [3.528883, 0.0, 8.065119], [6.905197, 0.0, 12.608431], [7.317365, 1.487, 3.59804], [10.693679, 1.487, 8.141352], [14.069993, 1.487, 12.684664], [4.88246, 0.0, 0.032642], [8.258774, 0.0, 4.575954], [11.635088, 0.0, 9.119266], [18.083366, 1.487, 27.768859], [1.118774, 1.487, 4.524932], [4.495088, 1.487, 9.068244], [12.955909, 0.0, 4.51067], [16.332223, 0.0, 9.053982], [5.246483, 0.0, 13.597294], [5.633855, 1.487, 4.561692], [9.010169, 1.487, 9.105004], [12.386483, 1.487, 13.648316], [14.465487, 0.0, 1.725379], [3.379747, 0.0, 6.268691], [6.756061, 0.0, 10.812003], [7.223727, 1.487, 1.731551], [10.600041, 1.487, 6.274863], [13.976355, 1.487, 10.818175], [3.372882, 0.0, 2.817933], [6.749196, 0.0, 7.361245], [10.12551, 0.0, 11.904557], [10.614642, 1.487, 2.81176], [13.990956, 1.487, 7.355072], [2.905216, 1.487, 11.898384], [13.17308, 0.0, 14.69456], [16.577068, 0.0, 19.413661], [5.519002, 0.0, 24.132762], [6.202245, 1.487, 14.546003], [9.606233, 1.487, 19.265104], [13.010221, 1.487, 23.984205], [8.485875, 0.0, 14.636058], [11.889863, 0.0, 19.355159], [15.293851, 0.0, 24.07426], [15.758059, 1.487, 14.903266], [4.699993, 1.487, 19.622367], [8.103981, 1.487, 24.341468], [3.868903, 0.0, 14.807252], [7.272891, 0.0, 19.526353], [10.676879, 0.0, 24.245454], [10.848046, 1.487, 14.927699], [14.252034, 1.487, 19.6468], [17.656022, 1.487, 24.365901], [5.617555, 0.0, 16.974175], [9.021543, 0.0, 21.693276], [12.425531, 0.0, 26.412377], [12.613688, 1.487, 17.136237], [16.017676, 1.487, 21.855338], [19.421664, 1.487, 26.574439], [15.047104, 0.0, 17.463816], [18.451092, 0.0, 22.182917], [7.393026, 0.0, 26.902018], [8.059974, 1.487, 17.321058], [11.463962, 1.487, 22.040159], [14.86795, 1.487, 26.75926], [10.30771, 0.0, 17.286895], [13.711698, 0.0, 22.005996], [17.115686, 0.0, 26.725097], [17.36119, 1.487, 17.30258], [6.303124, 1.487, 22.021681], [9.707112, 1.487, 26.740782], [15.090063, 0.0, 13.633068], [4.031997, 0.0, 18.352169], [7.435985, 0.0, 23.07127], [7.845661, 1.487, 13.602318], [11.249649, 1.487, 18.321419], [14.653637, 1.487, 23.04052], [8.68787, 0.0, 18.294019], [12.091858, 0.0, 23.01312], [15.495846, 0.0, 27.732221], [15.66541, 1.487, 18.409255], [19.069398, 1.487, 23.128356], [2.13248, 1.487, 0.060218], [10.068846, 0.0, 15.474687], [13.472834, 0.0, 20.193788], [16.876822, 0.0, 24.912889], [17.47567, 1.487, 15.458309], [6.417604, 1.487, 20.17741], [9.821592, 1.487, 24.896511], [13.477779, 0.0, 16.535209], [16.881767, 0.0, 21.25431], [5.823701, 0.0, 25.973411], [6.501938, 1.487, 16.383268], [9.905926, 1.487, 21.102369], [13.309914, 1.487, 25.82147]]}, "structure_after_relaxing_A": {"symbols": ["O", "O", "O", "O", "O", "O", "O", "O", "O", "O", "O", "O", "O", "O", "O", "O", "O", "O", "O", "O", "O", "O", "O", "O", "O", "O", "O", "O", "O", "O", "O", "O", "O", "O", "O", "O", "Al", "Al", "Al", "Al", "Al", "Al", "Al", "Al", "Al", "Al", "Al", "Al", "Al", "Al", "Al", "Ga", "Ga", "Ga", "Al", "Al", "Al", "Ga", "Ga", "Ga", "O", "O", "O", "O", "O", "O", "O", "O", "O", "O", "O", "O", "O", "O", "O", "O", "O", "O", "O", "O", "O", "O", "O", "O", "O", "O", "O", "O", "O", "O", "O", "O", "O", "O", "O", "O", "In", "In", "In", "Al", "Al", "Al", "Al", "Al", "Al", "Al", "Al", "Al", "Al", "Al", "Al", "Ga", "Ga", "Ga", "Ga", "Ga", "Ga", "Ga", "Ga", "Ga"], "cell": [[14.462054, 0.0, 0.0], [0.0, 2.974, 0.0], [5.878852, 0.0, 27.787239]], "positions": [[3.24344, 0.0, 0.994657], [6.600059, 0.0, 5.564817], [9.96171, 0.0, 10.107866], [10.48228, 1.487, 0.910357], [13.897318, 1.487, 5.488584], [2.829676, 1.487, 9.987064], [12.841981, 0.0, 0.918513], [1.801672, 0.0, 5.473663], [5.165288, -0.0, 10.03521], [5.584057, 1.487, 0.936735], [8.930031, 1.487, 5.525426], [12.279761, 1.487, 10.048225], [8.130103, 0.0, 1.126196], [11.509771, 0.0, 5.697892], [14.898537, -0.0, 10.261326], [0.802586, 1.487, 1.191582], [4.192762, 1.487, 5.760619], [7.559101, 1.487, 10.302104], [9.699673, 0.0, 3.376725], [13.081226, 0.0, 7.932044], [16.702302, 0.0, 12.388618], [2.557772, 1.487, 3.313621], [5.936181, 1.487, 7.869316], [9.290605, 1.487, 12.421028], [4.944453, 0.0, 3.604263], [8.32727, 0.0, 8.156273], [11.60328, 0.0, 12.756493], [12.268251, 1.487, 3.556035], [15.660966, 1.487, 8.10451], [4.711365, 1.487, 12.668375], [14.606036, -0.0, 3.507288], [3.528883, 0.0, 8.065119], [6.967073, -0.0, 12.625446], [7.314658, 1.487, 3.589783], [10.693679, 1.487, 8.141352], [13.886925, 1.487, 12.614445], [4.914122, 0.0, -0.010965], [8.258774, 0.0, 4.575954], [11.618428, 0.0, 9.102947], [18.029865, 1.487, 27.741031], [1.118774, 1.487, 4.524932], [4.495612, 1.487, 9.041078], [12.949736, 0.0, 4.493446], [16.332223, 0.0, 9.053982], [5.333423, -0.0, 13.639893], [5.629995, 1.487, 4.547615], [9.010169, 1.487, 9.105004], [12.248179, 1.487, 13.708991], [14.439015, -0.0, 1.694167], [3.379747, 0.0, 6.268691], [6.755837, -0.0, 10.832528], [7.236429, 1.487, 1.715404], [10.600041, 1.487, 6.274863], [13.946061, 1.487, 10.767478], [3.368151, -0.0, 2.794333], [6.749196, 0.0, 7.361245], [10.082389, 0.0, 11.90429], [10.604402, 1.487, 2.778431], [13.990956, 1.487, 7.355072], [3.1146, 1.487, 11.813354], [13.155371, 0.0, 14.718825], [16.577068, 0.0, 19.413661], [5.533847, -0.0, 24.133894], [6.255068, 1.487, 14.587068], [9.606233, 1.487, 19.265104], [12.996695, 1.487, 24.033132], [8.539487, -0.0, 14.643202], [11.889863, 0.0, 19.355159], [15.310235, 0.0, 24.051046], [15.749549, 1.487, 14.911237], [4.699993, 1.487, 19.622367], [8.136039, 1.487, 24.360399], [3.894966, -0.0, 14.84727], [7.272891, 0.0, 19.526353], [10.672152, 0.0, 24.240403], [10.862248, 1.487, 14.953506], [14.252034, 1.487, 19.6468], [17.665731, 1.487, 24.367043], [5.632576, -0.0, 17.000238], [9.021543, 0.0, 21.693276], [12.205177, 0.0, 26.520308], [12.615553, 1.487, 17.144987], [16.017676, 1.487, 21.855338], [19.43279, 1.487, 26.557782], [15.054228, 0.0, 17.467911], [18.451092, 0.0, 22.182917], [7.485724, -0.0, 26.847583], [8.083237, 1.487, 17.325869], [11.463962, 1.487, 22.040159], [14.750627, 1.487, 26.742065], [10.318878, 0.0, 17.302859], [13.711698, 0.0, 22.005996], [17.05869, 0.0, 26.709727], [17.361165, 1.487, 17.306395], [6.303124, 1.487, 22.021681], [9.866178, 1.487, 26.808643], [15.04619, 0.0, 13.655032], [4.031997, 0.0, 18.352169], [7.449663, -0.0, 23.088716], [7.907454, 1.487, 13.634128], [11.249649, 1.487, 18.321419], [14.658156, 1.487, 23.06816], [8.695579, -0.0, 18.311867], [12.091858, 0.0, 23.01312], [15.423149, 0.0, 27.696556], [15.669572, 1.487, 18.420063], [19.069398, 1.487, 23.128356], [2.265805, 1.487, -0.008021], [10.097731, -0.0, 15.506298], [13.472834, 0.0, 20.193788], [16.87557, -0.0, 24.893962], [17.468646, 1.487, 15.464168], [6.417604, 1.487, 20.17741], [9.853542, 1.487, 24.943093], [13.482475, 0.0, 16.555258], [16.881767, 0.0, 21.25431], [5.85893, -0.0, 25.978075], [6.513772, 1.487, 16.423747], [9.905926, 1.487, 21.102369], [13.11577, 1.487, 25.914277]]}}, "run_times": ["r²SCAN relaxation of a strained layer in the DFT code, 2 runs (20 atoms): 33 to 57 s each on 16 vCPUs (AMD EPYC, Intel Xeon).", "r²SCAN bands and permittivity of a strained layer in the DFT code, 2 runs (20 atoms): 24 to 39 s each on 16 vCPUs (AMD EPYC).", "r²SCAN, HSE06, dielectric-dependent hybrid and spin–orbit levels of a strained layer in the DFT code, 2 runs (20 atoms): 30 to 66 s each on 16 vCPUs (AMD EPYC, Intel Xeon).", "r²SCAN relaxation of the superlattice (120 atoms): 47 s on 16 vCPUs (AMD EPYC)."]}